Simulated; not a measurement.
{"formula": "MgNiNpO6", "space_group": "C2/c", "property": "relaxed structure and formation energy", "method": {"name": "r²SCAN+U (U = 2.4 eV on Ni and 1 eV on Np)", "program": "dft", "known_error": "On 18 oxides and halides of Np and Pu in our tests, each left out of the fit of its elements' energies, it missed measured formation enthalpies by 0.04 eV per atom on average, but, partly against estimated enthalpies, it put some halides 0.05 to 0.27 too low."}, "notes": ["A learned potential took the relaxation's first steps, and DFT finished it. No distortion of lower symmetry was looked for, except any that an order of spins or orbitals brings, so the crystal may be unstable against one.", "The values with spin–orbit coupling rest on a further run, with no atom moved and the spins started along c. All the others leave it out.", "The hull is built from a list of measured and predicted phases of these elements, in the same method. Most of those were relaxed by a learned potential and then loosely by DFT, which in a few left the potential's cell as it was.", "The energies of the metals with a U, and of O₂, F₂ and Cl₂, each have a shift that is fitted to measured formation enthalpies.", "A label such as O1 counts that element's sites, in the structure's order.", "The formation energy is relative to hcp Mg, Ni's fitted energy, Np's fitted energy and O₂'s fitted energy.", "Our list of phases has no other structure of this formula, so none was compared.", "Neptunium has no stable isotope, so this crystal is radioactive.", "Its gap is called direct or indirect in the zone of the magnetic cell, which is twice as large as the crystal's primitive cell and folds its bands.", "The formation energy isn't corrected for spin–orbit coupling.", "In our tests on oxides, the gap in r²SCAN with a U missed measured ones by 0.5 eV on average, and was about as often too wide as too narrow.", "With spin–orbit coupling a gap in r²SCAN+U is usually too narrow, so it needn't be nearer the real one than the gap without.", "r²SCAN+U can choose the wrong magnetic order, or give one to a crystal that really has none."], "caution": "Some of these results are doubtful; see the notes after them.", "structure": {"cell": {"a": 5.239, "b": 8.61, "c": 9.098, "beta": 91.69}, "sites": [["Mg", "4a", 0, 0, 0], ["Ni", "4e", 0, 0.3258, 0.25], ["Np", "4e", 0, 0.6653, 0.25], ["O", "8f", 0.1479, 0.489, 0.3678], ["O", "8f", 0.1607, 0.1709, 0.3636], ["O", "8f", 0.1627, 0.1731, 0.8709]], "relaxed_in": "r²SCAN+U (U = 2.4 eV on Ni and 1 eV on Np)", "before_relaxation": {"source": "a calculated one from the Alexandria database", "space_group": "P-31c", "cell": {"a": 5.159, "c": 9.242}, "sites": [["Mg", "2b", 0, 0, 0], ["Ni", "2c", "1/3", "2/3", 0.25], ["Np", "2d", "2/3", "1/3", 0.25], ["O", "12i", 0.002, 0.3435, 0.6314]]}}, "values": {"formation_energy_eV_per_atom": -2.11, "energy_above_hull_meV_per_atom": 151, "band_gap_eV": 0.98, "gap_is_direct": false, "least_direct_gap_eV": 1.03, "density_g_per_cm3": 6.74, "volume_Å3_per_atom": 11.39, "magnetic_order": "antiferromagnetic", "kind_of_order_is_decided_in_this_method": false, "net_moment_μB_per_formula_unit": 0.0, "band_gap_with_spin_orbit_eV": 0.88, "dimensions_of_bonding": 3, "is_polar": false, "nearest_neighbours_Å": {"Ni–O": 1.87, "Np–O": 1.95, "Mg–O": 2.09}, "neighbours": {"Mg": "6 O (2 at 2.09, 2 at 2.12 and 2 at 2.17 Å) [MgO₆ octahedron]", "Ni": "6 O (2 at 1.87, 2 at 1.92 and 2 at 2.11 Å) [NiO₆ octahedron, uneven bonds, angles 85 to 95°]", "Np": "6 O (2 at 1.95, 2 at 2.00 and 2 at 2.08 Å) [NpO₆ octahedron, angles 81 to 95°]", "O1": "1 Ni at 1.92 Å, 1 Np at 2.00 Å and 1 Mg at 2.17 Å", "O2": "1 Ni at 1.87 Å, 1 Np at 2.08 Å and 1 Mg at 2.12 Å", "O3": "1 Np at 1.95 Å, 1 Mg at 2.09 Å and 1 Ni at 2.11 Å"}, "shortest_distances_of_other_pairs_Å": {"Ni–Np": 2.92, "Mg–Ni": 3.61, "Mg–Np": 3.67}, "lowest_mixture_of_other_formulas": [{"formula": "MgNpO4", "space_group": "Cmmm", "share_of_atoms": 0.667, "formation_energy_eV_per_atom": -2.975, "structure_is_by_analogy": true}, {"formula": "Ni7O8", "space_group": "Fm-3m", "share_of_atoms": 0.238, "formation_energy_eV_per_atom": -1.166, "structure_is_from": "our own calculations"}, {"formula": "O2", "share_of_atoms": 0.095}], "energy_above_that_mixture_meV_per_atom": 151}, "notes_on_the_results": {"notes": ["The crystal's relaxation began in space group P-31c with 18 atoms in the primitive cell, and didn't keep that symmetry.", "Through its 6 O, Mg shares corners with 6 Ni and 6 Np. Through its 6 O, Ni shares edges with 3 Np, and corners with 6 Mg. Through its 6 O, Np shares edges with 3 Ni, and corners with 6 Mg.", "The magnetic order is undecided, since the lowest states are too close to rank with confidence.", "The gap depends on the order: in r²SCAN+U and on the same k-points, another state, with a net moment of 1.0 μB per formula unit, has a gap that is 0.21 eV narrower.", "Against the structure on which the magnetic orders were first compared, the lowest one's relaxation strains the crystal by up to 3.4% and shifts atoms by up to 0.09 Å.", "Occupations of the d and f shells' natural orbitals, out of 1 for each spin, with U = 2.4 eV on Ni and 1 eV on Np: Ni, majority 0.99 × 4, 0.62 and minority 0.99 × 3, 0.37, 0.24; Np, majority 0.43, 0.42, 0.35, 0.22, 0.20, 0.19, 0.02 and minority 0.43, 0.42, 0.35, 0.21, 0.20, 0.18, 0.02.", "The electrons with a U may settle in several states, and this is the lowest that a search found in this cell.", "Its band edges weren't searched for again with spin–orbit coupling, so its gap with that may be too wide."]}, "run_times": {"relaxation_and_ground_state": ["The learned potential PET-OMat, first guess at the structure, which DFT may not use (18 atoms): 8 s on 4 vCPUs (Intel Xeon).", "r²SCAN+U single point, 8 runs (18 atoms): from 42 s to 1.9 min (both of those: 48 k-points, spin-polarised) on 4 vCPUs (Intel Xeon), summing to 9.1 min.", "r²SCAN+U single point, 39 runs: from 9 s (18 atoms, 196 k-points, spin-polarised, light settings) to 5.5 min (36 atoms, 112 k-points, spin-polarised) on 16 vCPUs, summing to 50 min.", "r²SCAN+U single point (72 atoms, 48 k-points, spin-polarised, light settings): 9.7 min on 32 vCPUs (Intel Xeon).", "r²SCAN+U search for the lowest filling of the orbitals, 2 runs (18 atoms, 18 k-points, spin-polarised, light settings): 2.0 to 3.3 min each on 4 vCPUs (Intel Xeon).", "r²SCAN+U search for the lowest filling of the orbitals (36 atoms, 12 k-points, spin-polarised, light settings): 11 s on 16 vCPUs (Intel Xeon).", "r²SCAN+U relaxation, 8 runs (spin-polarised): from 1.7 min (18 atoms, 256 k-points, 6 steps) to 16 min (36 atoms, 90 k-points, 11 steps) on 16 vCPUs, summing to 48 min.", "r²SCAN+U relaxation, stopped by an error (18 atoms, 108 k-points, spin-polarised, 31 steps): 15 min on 16 vCPUs (Intel Xeon).", "r²SCAN+U single point with band energies, 4 runs (36 atoms, spin-polarised): from 77 s (45 k-points, bands at 16 k-points) to 5.5 min (112 k-points, bands at 200 k-points) on 16 vCPUs (Intel Xeon), summing to 12 min.", "r²SCAN+U+SOC single point with band energies (36 atoms, 45 k-points, bands at 16 k-points): 18 min on 16 vCPUs (Intel Xeon).", "Together these used 44 vCPU-hours."]}}